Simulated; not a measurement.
{"material": "amorphous SiO₂/largely crystalline HfO₂ with an oxide layer of 75% Li and 25% W", "family": "dipole layers between amorphous silica and largely crystalline hafnia", "design": {"dopant": "Li", "codopant": "W", "share": 25}, "added_cations_1e14_per_cm2": {"Li": 5.44, "W": 1.81}, "method": "Learned potentials made this structure. NEP89 quenched the two films, and PET-MAD relaxed them, and then, with every mass set to 25 u, melted the middle of the stack at 5000 K, held it at 3200 K for 4.5 ps, cooled it to 1400 K in 9 ps and then to 100 K, and relaxed it. r²SCAN at 500 eV (PAW, Γ point, dipole correction) then relaxed it for up to 12 steps, towards 0.12 eV/Å. Atoms tagged 0 stayed where the potentials put them, and those tagged 2 moved as one body. The undoped stacks' and crystalline oxides' values were calculated beforehand in the DFT code, with the same PAW files. A threshold shift is the vacuum step of a blank, which is the same stack with a layer of HfO₂, less this stack's.", "check_against_measurements": "This method missed its check: for six elements, differences between mean shifts were 0.32 V off, where 0.25 was allowed and predicting no change gives 0.44. That supports a large change's direction, and not its size. The other quantities are unchecked. No measured shift was compared for Li. No measured shift was compared for W.", "limits": "There is no silicon channel, gate metal or fixed charge, and the layer was put at the interface by hand. The potentials have no explicit long-range electrostatics. PET-MAD's energies favour large dipoles more than r²SCAN's do, so it probably exaggerates differences between layers. The slab's free faces can set its gap. The melt's height is fixed by an assumed volume for each oxide, which the added thickness mostly repeats.", "note": "This is one small glass. Its step scatters from glass to glass by 0.6 to 1.2 V, depending on the layer, so only the mean of many is a prediction. A state's shares are as the DFT code divides it among the atoms, and another division would give other shares.", "zero_of_the_shifts": "The blank only adds HfO₂ to HfO₂, which should shift nothing, yet its vacuum step lies 0.26 ± 0.05 V from that of the stack with no layer, for an unknown cause. So the zero of these shifts is unsure by about that much, and those from the blank were mostly more negative than the measured ones.", "threshold_shift_of_all_cells_V": {"mean": -0.741, "standard_error": 0.079, "cells": 127, "mean_from_the_stack_with_no_layer": -0.474}, "r2SCAN": {"vacuum_step_hafnia_less_silica_eV": -0.108, "slab_gap_eV": 3.738, "highest_filled_state_shares": {"O": 0.95, "Si": 0.0, "Hf": 0.05, "Li": 0.0, "W": 0.0}, "lowest_empty_state_shares": {"O": 0.4, "Si": 0.01, "Hf": 0.13, "Li": 0.01, "W": 0.45}, "threshold_shift_V": -1.733, "largest_force_left_eV_per_angstrom": 0.079, "dopants": {"Li": {"effective_coordination_number": 2.7, "oxygen_bond_angstrom": 1.946, "share_of_its_oxygens_on_Si": 0.56, "share_of_its_oxygens_on_Hf": 0.44}, "W": {"effective_coordination_number": 4.05, "oxygen_bond_angstrom": 1.794, "share_of_its_oxygens_on_Si": 0.11, "share_of_its_oxygens_on_Hf": 0.44}}, "Si_O_Si_bridges": 44, "oxygens_on_one_Si": 8, "O_O_bonds": 0}, "structure_from_the_learned_potentials": {"cell_angstrom": [10.5, 10.5, 29.0], "elements": "O Si O Si O O Si Si O Si O Si O O O O Si O O O O Si Si O O O Si O O O O O Si O O O O Si O O O O Si O O Si Si Si O O O Si O O Si O O O O O O Si Si O O O O O Si Si Si Si O Hf O O Hf O O O Hf Hf O O O Hf O Hf O Hf O O Hf O O O O Hf O O O O O Hf Hf O O Hf Hf O O Hf Hf O Hf O O Hf O O O O O O O O Hf O Hf O Hf O O O O O O Hf O O O Hf Hf Hf O Li W O Li Li W O O O O O Li O Li Li O", "tags": "00111000011111000101011110011001010101110110101111110011011000000000001111222222211212111121222212111111212122222222212111122221112212121111211111111111111111111", "positions_angstrom": [[10.264, 2.8, 5.695], [2.263, 7.018, 7.239], [4.665, 9.444, 12.799], [8.058, 4.34, 13.767], [4.323, 8.408, 10.436], [3.798, 2.827, 8.484], [10.419, 5.594, 7.734], [8.931, 3.667, 6.203], [3.517, 6.931, 6.236], [5.426, 8.882, 11.528], [6.414, 10.05, 10.942], [3.459, 2.44, 10.042], [7.326, 5.228, 12.602], [6.679, 2.037, 9.849], [2.628, 7.058, 8.819], [5.298, 7.05, 8.06], [6.586, 6.3, 8.652], [3.413, 4.109, 16.048], [7.691, 7.498, 8.717], [8.752, 6.629, 10.907], [1.378, 5.684, 7.056], [6.695, 2.05, 14.729], [4.577, 0.036, 14.006], [9.618, 2.366, 10.249], [5.422, 2.906, 15.323], [4.754, 1.205, 6.542], [3.985, 2.627, 6.88], [7.5, 2.824, 13.534], [1.065, 6.061, 15.299], [5.816, 10.239, 8.513], [1.142, 0.468, 6.325], [0.044, 8.814, 15.932], [9.658, 3.0, 8.765], [1.892, 2.253, 10.381], [2.437, 2.69, 6.331], [1.687, 4.552, 12.382], [10.167, 6.987, 8.511], [7.251, 6.333, 11.457], [3.934, 3.701, 11.024], [3.444, 1.134, 13.962], [7.506, 3.908, 5.417], [1.65, 8.379, 10.798], [5.859, 0.712, 9.856], [3.308, 9.922, 7.635], [9.672, 4.44, 13.618], [5.055, 7.336, 6.472], [0.621, 9.471, 10.2], [9.066, 7.494, 9.566], [6.446, 5.66, 10.164], [7.704, 2.012, 16.021], [9.562, 8.924, 10.124], [3.264, 4.838, 12.064], [1.452, 8.335, 6.731], [1.031, 9.946, 8.731], [2.966, 7.523, 10.33], [4.291, 1.077, 10.331], [5.306, 8.948, 6.249], [3.246, 6.251, 11.282], [6.444, 7.649, 11.901], [5.923, 6.235, 5.607], [10.247, 4.506, 8.917], [1.723, 9.815, 7.31], [6.281, 4.722, 6.178], [6.855, 5.044, 7.668], [4.933, 3.802, 6.25], [8.547, 2.899, 7.586], [9.44, 5.187, 6.513], [0.447, 2.175, 8.18], [0.943, 2.064, 6.61], [4.836, 10.209, 7.207], [0.469, 1.829, 11.03], [0.618, 3.724, 13.296], [10.362, 3.821, 16.594], [4.278, 8.54, 16.913], [0.578, 6.373, 23.52], [0.573, 8.815, 23.581], [9.328, 2.427, 23.158], [2.324, 6.422, 21.561], [4.074, 6.372, 23.518], [2.325, 1.175, 21.577], [2.324, 7.668, 23.15], [4.525, 2.757, 17.333], [7.342, 4.813, 15.172], [9.324, 9.147, 21.768], [4.223, 9.622, 15.29], [5.827, 2.427, 23.159], [6.11, 0.674, 14.138], [7.453, 0.574, 17.65], [8.972, 9.157, 13.315], [2.186, 4.35, 19.55], [5.822, 6.426, 21.56], [3.631, 1.068, 17.254], [0.577, 5.009, 22.043], [2.325, 3.893, 21.761], [7.576, 8.815, 23.583], [0.576, 3.571, 23.577], [7.33, 10.48, 19.79], [9.325, 7.671, 23.151], [6.231, 2.218, 18.16], [2.505, 9.053, 17.607], [8.696, 5.551, 17.676], [4.632, 6.857, 15.859], [3.554, 2.786, 19.106], [9.174, 6.366, 19.411], [4.075, 10.261, 22.059], [0.81, 10.33, 19.889], [9.328, 6.423, 21.564], [10.032, 1.427, 19.399], [7.576, 10.263, 22.061], [5.827, 3.897, 21.764], [7.576, 1.129, 23.536], [2.326, 2.424, 23.159], [0.575, 10.261, 22.06], [9.329, 3.893, 21.759], [7.579, 5.009, 22.04], [0.579, 1.128, 23.536], [4.073, 8.813, 23.579], [0.538, 9.305, 17.887], [4.077, 1.127, 23.534], [4.794, 7.554, 18.682], [4.091, 5.117, 19.948], [8.692, 2.491, 18.428], [1.124, 2.58, 19.6], [5.826, 9.151, 21.771], [7.579, 3.572, 23.574], [5.826, 1.179, 21.577], [5.824, 7.669, 23.15], [1.036, 0.941, 17.674], [5.088, 5.105, 15.264], [5.873, 9.728, 17.646], [4.075, 5.009, 22.042], [2.324, 9.148, 21.768], [7.495, 4.914, 19.917], [9.326, 1.174, 21.578], [10.312, 7.796, 18.832], [7.574, 6.374, 23.514], [4.141, 10.247, 19.915], [2.589, 0.936, 19.088], [0.387, 5.163, 19.966], [7.268, 7.496, 19.484], [4.075, 3.57, 23.575], [7.806, 3.906, 17.28], [5.904, 9.078, 19.556], [5.839, 5.918, 19.286], [4.175, 4.845, 13.419], [0.044, 1.911, 16.29], [1.395, 4.635, 16.161], [10.036, 0.846, 14.828], [8.372, 9.794, 11.651], [5.995, 2.263, 20.081], [9.342, 9.747, 14.937], [5.851, 4.762, 17.465], [1.999, 5.217, 17.794], [9.291, 10.464, 18.064], [1.46, 3.352, 14.634], [7.847, 9.86, 15.912], [2.725, 0.409, 15.719], [0.292, 2.366, 12.519], [6.137, 3.616, 10.501], [3.367, 2.876, 14.344], [0.421, 0.222, 11.177]]}, "structure_after_r2SCAN": {"cell_angstrom": [10.5, 10.5, 29.0], "elements": "O Si O Si O O Si Si O Si O Si O O O O Si O O O O Si Si O O O Si O O O O O Si O O O O Si O O O O Si O O Si Si Si O O O Si O O Si O O O O O O Si Si O O O O O Si Si Si Si O Hf O O Hf O O O Hf Hf O O O Hf O Hf O Hf O O Hf O O O O Hf O O O O O Hf Hf O O Hf Hf O O Hf Hf O Hf O O Hf O O O O O O O O Hf O Hf O Hf O O O O O O Hf O O O Hf Hf Hf O Li W O Li Li W O O O O O Li O Li Li O", "tags": "00111000011111000101011110011001010101110110101111110011011000000000001111222222211212111121222212111111212122222222212111122221112212121111211111111111111111111", "positions_angstrom": [[10.264, 2.8, 5.695], [2.263, 7.018, 7.239], [4.612, 9.398, 12.786], [7.983, 4.329, 13.771], [4.321, 8.409, 10.407], [3.798, 2.827, 8.484], [10.419, 5.594, 7.734], [8.931, 3.667, 6.203], [3.517, 6.931, 6.236], [5.404, 8.883, 11.519], [6.378, 10.07, 10.95], [3.437, 2.445, 10.04], [7.287, 5.236, 12.594], [6.646, 2.052, 9.853], [2.628, 7.058, 8.819], [5.298, 7.05, 8.06], [6.586, 6.3, 8.652], [3.331, 4.094, 16.06], [7.691, 7.498, 8.717], [8.746, 6.613, 10.896], [1.378, 5.684, 7.056], [6.588, 2.043, 14.7], [4.497, 0.006, 13.982], [9.602, 2.344, 10.233], [5.304, 2.871, 15.295], [4.754, 1.205, 6.542], [3.985, 2.627, 6.88], [7.397, 2.826, 13.505], [0.957, 6.055, 15.322], [5.816, 10.239, 8.513], [1.142, 0.468, 6.325], [-0.076, 8.769, 15.884], [9.658, 3.0, 8.765], [1.868, 2.255, 10.36], [2.437, 2.69, 6.331], [1.611, 4.59, 12.324], [10.167, 6.987, 8.511], [7.24, 6.337, 11.448], [3.892, 3.703, 11.022], [3.349, 1.088, 13.892], [7.506, 3.908, 5.417], [1.648, 8.379, 10.796], [5.831, 0.721, 9.858], [3.308, 9.922, 7.635], [9.601, 4.419, 13.598], [5.055, 7.336, 6.472], [0.616, 9.468, 10.201], [9.066, 7.493, 9.568], [6.439, 5.658, 10.156], [7.59, 1.984, 15.99], [9.558, 8.926, 10.114], [3.209, 4.841, 12.061], [1.452, 8.335, 6.731], [1.031, 9.946, 8.731], [2.965, 7.525, 10.33], [4.259, 1.072, 10.315], [5.306, 8.948, 6.249], [3.243, 6.254, 11.274], [6.441, 7.662, 11.871], [5.923, 6.235, 5.607], [10.247, 4.506, 8.917], [1.723, 9.815, 7.31], [6.281, 4.722, 6.178], [6.855, 5.044, 7.668], [4.933, 3.802, 6.25], [8.547, 2.899, 7.586], [9.44, 5.187, 6.513], [0.447, 2.175, 8.18], [0.943, 2.064, 6.61], [4.836, 10.209, 7.207], [0.458, 1.825, 11.026], [0.568, 3.747, 13.268], [10.309, 3.748, 16.547], [4.167, 8.508, 16.895], [0.446, 6.267, 23.5], [0.441, 8.709, 23.561], [9.195, 2.321, 23.138], [2.192, 6.316, 21.541], [3.941, 6.266, 23.498], [2.193, 1.069, 21.557], [2.192, 7.562, 23.13], [4.389, 2.705, 17.336], [7.261, 4.785, 15.17], [9.192, 9.041, 21.748], [4.145, 9.61, 15.275], [5.694, 2.321, 23.139], [6.02, 0.668, 14.086], [7.352, 0.508, 17.612], [8.924, 9.181, 13.256], [2.047, 4.244, 19.54], [5.689, 6.32, 21.54], [3.494, 1.029, 17.204], [0.445, 4.903, 22.023], [2.192, 3.787, 21.741], [7.443, 8.709, 23.563], [0.443, 3.465, 23.557], [7.217, 10.411, 19.761], [9.192, 7.565, 23.131], [6.113, 2.155, 18.123], [2.39, 9.005, 17.587], [8.616, 5.452, 17.655], [4.525, 6.84, 15.832], [3.438, 2.684, 19.111], [9.055, 6.272, 19.396], [3.943, 10.155, 22.039], [0.684, 10.226, 19.866], [9.195, 6.317, 21.544], [9.895, 1.31, 19.402], [7.444, 10.157, 22.041], [5.694, 3.791, 21.744], [7.444, 1.023, 23.516], [2.193, 2.318, 23.139], [0.443, 10.155, 22.04], [9.196, 3.787, 21.739], [7.446, 4.903, 22.02], [0.446, 1.022, 23.516], [3.941, 8.707, 23.559], [0.412, 9.206, 17.856], [3.944, 1.021, 23.514], [4.694, 7.497, 18.644], [3.962, 5.02, 19.925], [8.593, 2.376, 18.377], [0.985, 2.475, 19.573], [5.694, 9.045, 21.751], [7.446, 3.466, 23.554], [5.693, 1.073, 21.557], [5.692, 7.563, 23.13], [0.906, 0.831, 17.66], [5.0, 5.08, 15.301], [5.77, 9.673, 17.622], [3.942, 4.903, 22.022], [2.192, 9.042, 21.748], [7.346, 4.803, 19.866], [9.194, 1.068, 21.558], [10.182, 7.701, 18.808], [7.441, 6.268, 23.494], [4.015, 10.154, 19.888], [2.46, 0.837, 19.059], [0.252, 5.061, 19.944], [7.15, 7.409, 19.49], [3.942, 3.464, 23.555], [7.67, 3.834, 17.315], [5.798, 9.008, 19.533], [5.692, 5.85, 19.284], [4.104, 4.825, 13.414], [-0.094, 1.836, 16.368], [1.315, 4.607, 16.143], [9.942, 0.842, 14.834], [8.33, 9.88, 11.637], [5.822, 2.151, 20.046], [9.249, 9.741, 14.902], [5.722, 4.717, 17.439], [1.888, 5.15, 17.798], [9.172, 10.36, 18.043], [1.443, 3.39, 14.577], [7.732, 9.84, 15.848], [2.611, 0.357, 15.663], [0.266, 2.377, 12.501], [6.119, 3.6, 10.621], [3.338, 2.834, 14.329], [0.426, 0.222, 11.174]]}, "run_times": ["melt and quench of 2 cells with the learned potential PET-MAD, 64 runs (161 atoms): 2,930 to 5,419 s each on 4 vCPUs (AMD EPYC, Intel Xeon).", "r²SCAN relaxation, 127 runs (161 atoms): 95 to 744 s each on 16 vCPUs (AMD EPYC, Intel Xeon).", "HSE06 single point, 4 runs (161 atoms): 447 to 603 s each on 16 vCPUs (AMD EPYC, Intel Xeon)."]}